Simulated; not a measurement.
{"formula": "Ca8Ir2Ag", "space_group": "Cm", "property": "orbital make-up of the electronic states", "method": {"name": "r²SCAN, with Löwdin's projections of the states", "program": "our DFT code", "known_error": "In our tests on 61 crystals, our DFT code and VASP agreed within 0.05 eV on a centre and 1 point on a share nine times in ten, but another choice of orbitals often changes a share by 10 to 60% of itself, and typically moves a centre by 0.1 eV, or by 0.3 for an early metal's d and 0.7 for a metal's p."}, "notes": ["Our DFT code projects the states on free atoms' orbitals, made orthogonal by Löwdin's method, and our own script averages over energy, so counts and shares are approximate.", "A shell's centre is the mean energy of the middle 80% of its filled states, over all its element's atoms, and its marks are the means around their 10% and 90% points. Its count includes its share of the bonds, so a formally empty shell has one too.", "Energies are from the Fermi level, and states are counted down to −12 eV. A shell may have gaps between its marks, so its centre is a mean and needn't be a level. Weight in a distant band can pull a mark far out, and the centre too.", "Densities of states are of both spins, and are converged to about 5%, except beside narrow peaks and in dips. Those at the Fermi level are averaged over about 0.1 eV, so beside a steep edge they take in its tail.", "The rest of the states lies in shells that aren't named, such as most elements' outer s, or in no orbital, as between the atoms. Most metals' empty p shells aren't projected on, so their neighbours' counts and shares take in part of that weight.", "The empty d shell of Ca is projected on for the shares, and not for the counts.", "The d shell of Ca is wide enough to take in part of the neighbours' states, so its weight at the Fermi level can be too high.", "These states are calculated without spin–orbit coupling, which would split Ir 5d."], "structure": {"cell": {"a": 8.924, "b": 13.066, "c": 5.806, "beta": 104.14}, "sites": [["Ca", "2a", 0, 0, 0], ["Ca", "2a", 0.2404, 0, 0.5804], ["Ca", "4b", 0.1169, 0.2593, 0.7861], ["Ca", "4b", 0.316, 0.3636, 0.3691], ["Ca", "4b", 0.4205, 0.137, 0.1983], ["Ir", "4b", 0.1194, 0.1846, 0.2886], ["Ag", "2a", 0.6179, 0, 0.8841]], "relaxed_in": "r²SCAN", "starting_structure": "a calculated one from the Alexandria database"}, "values": {"filled_shells": {"Ir 5d": {"electrons_per_atom": 8.9, "centre_eV": -1.95, "lower_mark_eV": -2.3, "upper_mark_eV": -1.6}, "Ag 4d": {"electrons_per_atom": 9.9, "centre_eV": -4.78, "lower_mark_eV": -4.9, "upper_mark_eV": -4.7}}, "states_at_the_fermi_level_per_eV_per_atom": 0.49, "mean_states_per_eV_per_atom_in_ranges_from_the_fermi_level": {"−1.5 to 0 eV": 0.5, "−0.3 to 0 eV": 0.6, "0 to 0.3 eV": 0.47, "0 to 1.5 eV": 0.75}, "shares_at_the_fermi_level_percent": {"Ca 3d": 55, "Ir 5d": 7, "the rest": 38}, "states_at_the_fermi_level_per_eV_per_atom_of_its_element": {"Ca 3d": 0.37, "Ir 5d": 0.19, "Ag 4d": 0.022}}, "ground_state": {"method": "r²SCAN", "program": "our DFT code", "energy_above_hull_meV_per_atom": 47, "magnetic_order": "none"}, "notes_on_the_results": {"notes": ["Within 1.5 eV of the Fermi level the density of states, per eV and atom and averaged over about 0.1 eV, is highest (1.23) at +1.45 eV. Within 1.5 eV of the Fermi level it is lowest (0.30) at −0.70 eV."]}, "run_times": {"this_property": ["Our DFT code, r²SCAN single point with density of states, 2 runs (11 atoms, 175 k-points, 972-point k-mesh for the density of states): 90 to 92 s each on 16 vCPUs (AMD EPYC).", "Of these, the runs added for the analysis of the shells (methods run: r²SCAN) used 24 vCPU-minutes.", "Of these, the runs added for the analysis of the Fermi level (methods run: r²SCAN) used 25 vCPU-minutes.", "A calculation may also rest on runs that weren't added for it."]}}